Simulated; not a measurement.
{"formula": "Ba2TeS", "space_group": "R-3m", "property": "Bader charges", "method": {"name": "r²SCAN+rVV10, with Bader's analysis of the density", "program": "our DFT code", "known_error": "In our tests on over 100 crystals, our DFT code's and VASP's mean charges of an element differed by 0.01 e in the median, and by about 0.3 e at most, in perchlorates, where our DFT code's match a calculation with all the electrons."}, "notes": ["A Bader charge is not an oxidation state: in a salt it's usually smaller, and in an alloy it also counts how the atoms share the space.", "Our own script averages the atoms' charges, and gives any maximum of the density on a bond between two like atoms of a non-metal or metalloid to those atoms.", "The values leave out spin–orbit coupling.", "The remaining notes are on the crystal's structure and ground state.", "The gap in r²SCAN+rVV10 is typically 20 to 30% too narrow, by our tests.", "With spin–orbit coupling a gap in r²SCAN+rVV10 is usually too narrow, so it needn't be nearer the real one than the gap without."], "structure": {"cell": {"a": 4.724, "c": 23.318}, "sites": [["Ba", "6c", 0, 0, 0.2423], ["Te", "3a", 0, 0, 0], ["S", "3b", 0, 0, 0.5]], "relaxed_in": "r²SCAN+rVV10", "starting_structure": "a calculated one from the Alexandria database"}, "values": {"mean_charges_e": {"Ba": 1.43, "Te": -1.39, "S": -1.48}, "mean_basin_volumes_Å3": {"Ba": 28.8, "Te": 52.9, "S": 39.6}}, "ground_state": {"method": "r²SCAN+rVV10", "program": "our DFT code", "energy_above_hull_meV_per_atom": 31, "magnetic_order": "none"}, "run_times": {"this_property": ["Our DFT code, r²SCAN+rVV10 single point with Bader charges (4 atoms, 256 k-points): 10 s on 4 vCPUs (AMD EPYC)."]}}